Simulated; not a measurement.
{"formula": "SrPTe3", "space_group": "P2_1/c", "property": "point defect", "of": {"defect": "Si on P's site"}, "method": {"name": "r²SCAN+rVV10 supercell at one k-point, searched from several starting structures in PBEsol, corrected for its size, and set against HSE06's band edges", "program": "VASP 6.6.1, with our DFT code for the band edges and the permittivity, and pydefect 0.10.1 for the correction", "known_error": "Twenty-four acceptors' levels were 0.26 eV from measured ones on average, and mostly too deep; formation energies were 0.5 eV off for Schottky and Frenkel pairs, nearly all in halides, and a like calculation of neutral oxygen vacancies was 0.8 eV off."}, "notes": ["Charges from +1 to −1 were calculated, in a supercell of 60 atoms whose images lie 11.2 Å apart. There, at one mean-value k-point, away from Γ, VASP relaxed eight defect structures with PBEsol, and then, with r²SCAN+rVV10, the best at each charge that the defect held. A relaxation stops, often at its first step in the second functional, once it is predicted to gain under 4 meV more in the first or 8 meV in the second, and that gain is counted. One that runs out of steps may have up to 50 meV left. The size correction (after Kumagai and Oba) uses a static permittivity of 11.3 to 13.6 by axis.", "Only the nearest neighbours are listed, so longer bonds may be left out.", "The remaining notes are on the crystal's structure and ground state.", "The gap in r²SCAN+rVV10 is typically 20 to 30% too narrow, by our tests."], "caution": "Some of these results are doubtful; see the notes after them.", "values": {"stable_charges": null, "transition_levels": null, "formation_energy_with_fermi_level_at_valence_band_top_eV": null, "formation_energy_with_fermi_level_in_mid_gap_eV": null}, "structure": {"cell": {"a": 7.653, "b": 8.181, "c": 12.729, "beta": 124.59}, "sites": [["Sr", "4e", 0.2223, 0.1022, 0.2546], ["P", "4e", 0.1124, 0.6027, 0.0591], ["Te", "4e", 0.1226, 0.1913, 0.9482], ["Te", "4e", 0.2696, 0.715, 0.9503], ["Te", "4e", 0.3774, 0.0102, 0.7705]], "relaxed_in": "r²SCAN+rVV10", "starting_structure": "a calculated one from the Alexandria database"}, "ground_state": {"method": "r²SCAN+rVV10", "program": "our DFT code", "energy_above_hull_meV_per_atom": 32, "magnetic_order": "none"}, "notes_on_the_results": {"notes": ["The band edges are HSE06's, by our DFT code, 1.9 eV apart. Aligned by the mean electrostatic potential, HSE06's valence-band top lies 0.26 eV below r²SCAN+rVV10's, and its conduction-band bottom 0.17 eV above r²SCAN+rVV10's, whose gap is 1.42 eV with the supercell's settings. These values leave out spin–orbit coupling, which narrows the ground state's gap by 0.06 eV. Unless it is said below, a deep level stays put while those edges move, so its depth changes by that edge's shift.", "The defect's levels aren't settled, since at a charge of +1 the whole cell rearranged.", "The study goes on without counting those runs of the defect, so none of the numbers below is settled. That leaves no calculated state at a charge of +1, though one there may be stable. It may lie far lower, so any formation energy below may be far too high, and any charge beyond those that were calculated is a guess. As the Fermi level rises through the gap, the defect's charge goes from 0 to −1. (0/−1) is shallow: no deeper state of its hole was found, and a hydrogen-like model with a calculated band mass of 0.89 free-electron masses binds it by roughly 0.08 eV.", "At a charge of −1, it has 1 P at 2.29 Å and 3 Te at 2.46 to 2.49 Å, where P had 1 P at 2.26 Å and 3 Te at 2.43 to 2.47 Å.", "Formation energy, not settled: −0.02 eV with the Fermi level in mid-gap (0.83 eV at the valence-band top and −0.94 eV at the conduction-band bottom), under the conditions of growth that favour the defect most, with chemical potentials, counted from the elements at 0 K, of −0.52 eV for Si and 0.00 eV for P, in equilibrium with elemental P and solid SiP₂ from the Materials Project. Where the energy is below zero, the defect would form until it had moved the Fermi level. These energies put the crystal 32 meV per atom above its competing phases of other formulas, so it is taken as level with them, which narrows the chemical potentials' range or fixes them.", "At a charge of +1 at least one starting structure didn't settle, or rearranged the whole cell, and is left out.", "These further numbers aren't settled. A state at a charge of +1 isn't counted, since the whole cell rearranged. If it is counted, then by r²SCAN+rVV10's own states, at +1 and −1, the uncounted state at a charge of +1 misses being stable by 1.25 eV."]}, "run_times": {"this_property": ["Our DFT code, r²SCAN single point (20 atoms, 18 k-points): 14 s on 4 vCPUs (Intel Xeon).", "Our DFT code, r²SCAN single point (20 atoms, 60 k-points): 16 s on 16 vCPUs (AMD EPYC).", "Our DFT code, r²SCAN single point with band energies, 4 runs (20 atoms): from 18 s (36 k-points, bands at 4 k-points) to 29 s (18 k-points, bands at 70 k-points) on 16 vCPUs, summing to 96 s.", "Our DFT code, r²SCAN single point with band energies (20 atoms, 18 k-points, bands at 8 k-points): 21 s on 4 vCPUs (Intel Xeon).", "Our DFT code, HSE06 single point with band energies (20 atoms, 24 k-points, bands at 6 k-points): 9.5 min on 32 vCPUs (Intel Xeon).", "Our DFT code, r²SCAN DFPT Γ-point phonons, permittivity and Born charges with their ground state (20 atoms, 24 k-points, further k-points of its own for the field's response): 1.8 min on 16 vCPUs (AMD EPYC).", "pydefect, finite-size charge corrections, 8 runs: 2 to 3 s each on 4 vCPUs (AMD EPYC), summing to 21 s.", "Its runs, timed or not, include those on the perfect crystal, and any on an element, but not those behind its hull of competing phases."]}}